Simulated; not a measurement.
{"formula": "SmAlO3", "space_group": "Pnma", "property": "electric field gradients and quadrupole couplings", "method": {"name": "r²SCAN", "program": "our DFT code", "known_error": "In our tests on 74 crystals, 83 quadrupole couplings of various elements lay typically 10% from the measured ones, and within 25% four times in five, though small ones can be far off."}, "notes": ["The gradients are for atoms at rest. Vzz is the tensor's principal value of largest size. A coupling is the size of eQVzz/h, for the isotope's tabulated quadrupole moment Q (Stone, IAEA, INDC(NDS)-0833, 2021). A site's number counts its element's sites in the structure's order.", "Any hyperfine field from the 4f moments of Sm is left out.", "The remaining notes are on the crystal's structure and ground state.", "Sm is calculated as trivalent, with its 4f electrons held in the core, so their moment and levels are left out. Its PAW file is pslibrary's, regenerated with an added f projector that was set by agreement with VASP.", "Sm's empty 4f level may really lie below the conduction band, and narrow the gap.", "The gap in r²SCAN is usually too narrow, unless a real 4f level lies inside it."], "values": {"sites": {"Sm": {"Vzz_1e21_V_per_m2": null}, "Al": {"Vzz_1e21_V_per_m2": -0.153, "asymmetry": 0.3, "Vzz_axis": "at 23° to its shortest bond (to O)", "isotope": "27Al", "quadrupole_coupling_size_MHz": 0.541, "highest_NQR_line_MHz": 0.159}, "O1": {"Vzz_1e21_V_per_m2": 2.37, "asymmetry": 0.68, "isotope": "17O", "quadrupole_coupling_size_MHz": 1.46, "highest_NQR_line_MHz": 0.409}, "O2": {"Vzz_1e21_V_per_m2": 2.26, "asymmetry": 0.8, "isotope": "17O", "quadrupole_coupling_size_MHz": 1.4, "highest_NQR_line_MHz": 0.383}}}, "structure": {"cell": {"a": 5.291, "b": 7.47, "c": 5.283}, "sites": [["Sm", "4c", 0.0292, 0.25, 0.4927], ["Al", "4a", 0, 0, 0], ["O", "4c", 0.4896, 0.25, 0.568], ["O", "8d", 0.2229, 0.5364, 0.7237]], "relaxed_in": "r²SCAN", "starting_structure": "a measured one from the Crystallography Open Database"}, "ground_state": {"method": "r²SCAN", "program": "our DFT code", "energy_above_hull_meV_per_atom": 0, "magnetic_order_without_4f_moments": "none"}, "notes_on_the_results": {"notes": ["In 10²¹ V/m², Vzz comes out as −11.6 (asymmetry 0.26) at Sm. That isn't given as a value, since the 4f electrons are frozen as a round shell, which leaves out their own gradient.", "By Löwdin's projections, Al's p orbital along the axis of Vzz holds 0.46 electrons, and the two across it 0.46 each on average. These counts move charge from anions to cations, so they compare only between sites with like neighbours, and to about 0.03 electron. In our tests an imbalance of under 0.2 electron followed the gradient poorly."]}, "run_times": {"this_property": ["Our DFT code, r²SCAN single point with electric field gradients (20 atoms, 200 k-points): 20 s on 4 vCPUs (AMD EPYC).", "Our DFT code, r²SCAN single point (20 atoms, 200 k-points): 35 s on 4 vCPUs (AMD EPYC).", "Together these used 3.7 vCPU-minutes."]}}